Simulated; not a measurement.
{"formula": "SrCrSn(PO4)3", "space_group": "R-3", "property": "Mössbauer parameters", "of": {"nucleus": "119Sn"}, "method": {"name": "r²SCAN", "program": "dft", "known_error": "In our tests its isomer shifts missed 27 measured ones by 0.12 mm/s on average, and its splittings were typically a quarter off, and too large for tin(II)."}, "notes": ["Those differ slightly, which adds to the error of any difference between the runs, and can by itself fail a check.", "The parameters are for atoms at rest. Velocities are for the γ ray of 23.87 keV. They are calculated without the U, on the structure and in the magnetic order that r²SCAN+U gave. The splitting has the sign of eQVzz, for the excited level's tabulated quadrupole moment Q of −132 mb (Stone, IAEA, INDC(NDS)-0833, 2021).", "The hyperfine field rests on the calculated magnetic order, leaves out its orbital and dipolar parts, and isn't given as a value. At Sb in Pd₂MnSb it was 15% too large (Phys. Rev. C 13, OSTI 7362589).", "The isomer shift is against CaSnO₃ or SnO₂, from the density at the nucleus by a straight line that is fitted to the measured shifts of 27 sites. How well it ranks similar crystals hasn't been tested.", "Spin–orbit coupling is left out, which can move the gradients at and beside Sn. In our tests it moved some heavy elements' by next to nothing, and Bi's in Bi₂Se₃ by over half.", "The gradients are those of the magnetic state, whose order, uneven filling of the orbitals or slight distortion can give a site a gradient or an asymmetry that the structure's symmetry forbids.", "The remaining notes are on the crystal's structure and ground state.", "In our tests on oxides, the gap in r²SCAN with a U missed measured ones by 0.5 eV on average, and was about as often too wide as too narrow.", "r²SCAN+U can choose the wrong magnetic order, or give one to a crystal that really has none."], "structure": {"cell": {"a": 8.344, "c": 22.941}, "sites": [["Sr", "3a", 0, 0, 0], ["Sr", "3b", 0, 0, 0.5], ["Cr", "6c", 0, 0, 0.1511], ["Sn", "6c", 0, 0, 0.352], ["P", "18f", 0.004, 0.2916, 0.7522], ["O", "18f", 0.0174, 0.2145, 0.6924], ["O", "18f", 0.0273, 0.8308, 0.5881], ["O", "18f", 0.0703, 0.8489, 0.1986], ["O", "18f", 0.0706, 0.8629, 0.9049]], "relaxed_in": "r²SCAN+U (U = 1 eV on Cr)", "starting_structure": "a calculated one from the Open Quantum Materials Database"}, "values": {"sites": {"Sn": {"isomer_shift_mm_per_s": -0.25, "quadrupole_splitting_mm_per_s": 0.11, "Vzz_1e21_V_per_m2": -1.28, "asymmetry": 0, "Vzz_axis": "along c", "contact_hyperfine_field_T": null}}}, "ground_state": {"method": "r²SCAN+U", "program": "dft", "energy_above_hull_meV_per_atom": 3, "magnetic_order": "antiferromagnetic"}, "notes_on_the_results": {"notes": ["At Sn the calculation gives a contact hyperfine field of size 0.7 T.", "By Löwdin's projections, Sn's valence shell holds 0.73 s and 1.38 p electrons, of which the p orbital along the axis of Vzz holds 0.47 electrons, and the two across it 0.46 each on average. These counts move charge from anions to cations, so they compare only between sites with like neighbours, and to about 0.03 electron. In our tests an imbalance of under 0.2 electron followed the gradient poorly. In a few test crystals an s electron was worth about +3.6 mm/s of shift, and a p electron −0.4."]}, "run_times": {"this_property": ["r²SCAN single point, 2 runs (36 atoms, spin-polarised): 15 s (25 k-points) and 38 s (98 k-points) on 16 vCPUs (AMD EPYC).", "r²SCAN single point with electric field gradients (36 atoms, 98 k-points, spin-polarised): 55 s on 16 vCPUs (AMD EPYC).", "r²SCAN single point (36 atoms, 98 k-points, spin-polarised): 52 s on 16 vCPUs (AMD EPYC).", "Together these used 43 vCPU-minutes."]}}